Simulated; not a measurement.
{"formula": "Pa2OBr8", "space_group": "Immm", "property": "Bader charges", "method": {"name": "r²SCAN+rVV10, with Bader's analysis of the density", "program": "our DFT code", "known_error": "In our tests on over 100 crystals, our DFT code's and VASP's mean charges of an element differed by 0.01 e in the median, and by about 0.3 e at most, in perchlorates, where our DFT code's match a calculation with all the electrons."}, "notes": ["Sites are numbered by element in the order of the structure's list, and are given only where an element's atoms differ by 0.05 e or more.", "A Bader charge is not an oxidation state: in a salt it's usually smaller, and in an alloy it also counts how the atoms share the space.", "Our own script averages the atoms' charges, and gives any maximum of the density on a bond between two like atoms of a non-metal or metalloid to those atoms.", "The values leave out spin–orbit coupling.", "The remaining notes are on the crystal's structure and ground state.", "Few compounds of Pa have been made, so a missing competing phase is likelier than usual.", "Where empty 5f levels set the gap, that in r²SCAN+rVV10 can be far narrower than a hybrid functional's, and we haven't tested it against measurement.", "With spin–orbit coupling a gap in r²SCAN+rVV10 is usually too narrow, so it needn't be nearer the real one than the gap without."], "caution": "The crystal's structure or ground state is in some doubt; see the notes after the results.", "structure": {"cell": {"a": 5.705, "b": 10.608, "c": 13.485}, "sites": [["Pa", "4i", 0, 0, 0.1528], ["O", "2a", 0, 0, 0], ["Br", "4i", 0, 0, 0.3502], ["Br", "4j", 0.5, 0, 0.143], ["Br", "8l", 0, 0.2505, 0.1446]], "relaxed_in": "r²SCAN+rVV10", "starting_structure": "a calculated one from the Alexandria database"}, "values": {"mean_charges_e": {"Pa": 2.56, "O": -1.13, "Br": -0.5}, "charges_of_unlike_sites_e": {"Br1": -0.46, "Br2": -0.58, "Br3": -0.48}, "mean_basin_volumes_Å3": {"Pa": 18.7, "O": 15.8, "Br": 39.4}}, "ground_state": {"method": "r²SCAN+rVV10", "program": "our DFT code", "energy_above_hull_meV_per_atom": 78, "magnetic_order": "none"}, "notes_on_the_results": {"notes": ["The basins leave out 10% of the cell, where the density is under 0.001 electrons per bohr³.", "The remaining notes are on the crystal's structure and ground state.", "The crystal's relaxation moved far from the starting structure."]}, "run_times": {"this_property": ["Our DFT code, r²SCAN+rVV10 single point with Bader charges (11 atoms, 135 k-points): 66 s on 4 vCPUs (Intel Xeon)."]}}